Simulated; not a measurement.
{"formula": "CuScSnTe3", "space_group": "Cmcm", "property": "Bader charges", "method": {"name": "r²SCAN+rVV10, with Bader's analysis of the density", "program": "our DFT code", "known_error": "In our tests on over 100 crystals, our DFT code's and VASP's mean charges of an element differed by 0.01 e in the median, and by about 0.3 e at most, in perchlorates, where our DFT code's match a calculation with all the electrons."}, "notes": ["A Bader charge is not an oxidation state: in a salt it's usually smaller, and in an alloy it also counts how the atoms share the space.", "Our own script averages the atoms' charges, and gives any maximum of the density on a bond between two like atoms of a non-metal or metalloid to those atoms.", "The values leave out spin–orbit coupling.", "The remaining notes are on the crystal's structure and ground state.", "r²SCAN+rVV10 puts Cu's and Ag's filled d levels too high, so such a compound's gap is typically 0.6 to 1.1 eV too narrow, and can close.", "With spin–orbit coupling a gap in r²SCAN+rVV10 is usually too narrow, so it needn't be nearer the real one than the gap without."], "values": {"mean_charges_e": {"Cu": 0.13, "Sc": 1.66, "Sn": 0.82, "Te": -0.87}, "mean_basin_volumes_Å3": {"Cu": 15.1, "Sc": 11.8, "Sn": 24.6, "Te": 35.2}}, "structure": {"cell": {"a": 4.147, "b": 14.167, "c": 10.707}, "sites": [["Cu", "4c", 0, 0.4711, 0.25], ["Sc", "4a", 0, 0, 0], ["Sn", "4c", 0, 0.766, 0.25], ["Te", "4c", 0, 0.084, 0.25], ["Te", "8f", 0, 0.3589, 0.0581]], "relaxed_in": "r²SCAN+rVV10", "starting_structure": "a calculated one from the Open Quantum Materials Database"}, "ground_state": {"method": "r²SCAN+rVV10", "program": "our DFT code", "energy_above_hull_meV_per_atom": 46, "magnetic_order": "none"}, "run_times": {"this_property": ["Our DFT code, r²SCAN+rVV10 single point with Bader charges (12 atoms, 144 k-points): 45 s on 4 vCPUs (AMD EPYC)."]}}